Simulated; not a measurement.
{"formula": "Mn4Pt15Sn", "space_group": "P4/mmm", "property": "relaxed structure and formation energy", "method": {"name": "r²SCAN", "program": "our DFT code", "known_error": "On magnetic metals in our tests, it missed measured formation enthalpies by 0.08 eV per atom and volumes by 2% on average. Its competing phases and elements may have used any of our builds. Put on one zero, their energies agreed within 0.13 meV per atom in nine of ten, but about one magnetic run in fifty ended in another state."}, "notes": ["A learned potential took the relaxation's first steps, and DFT finished it. No distortion of lower symmetry was looked for, except any that an order of spins or orbitals brings, so the crystal may be unstable against one.", "The values with spin–orbit coupling rest on a further run, with no atom moved and the spins started along c. All the others leave it out. In our tests on six compounds, our DFT code and VASP differed by 0.01 eV per atom on average in the coupling's effect on the formation energy.", "The hull is built from a list of measured and predicted phases of these elements, in the same method. Most of those were relaxed by a learned potential and then loosely by DFT, which in a few left the potential's cell as it was.", "In our tests the cohesive energies of 22 transition metals missed by 0.4 eV per atom on average, and a compound carries its elements' errors in proportion.", "The states at the Fermi level are averaged over about 0.1 eV.", "A label such as Mn1 counts that element's sites, in the structure's order.", "The formation energy is relative to antiferromagnetic δ-Mn (lower in r²SCAN than its usual form), fcc Pt and grey Sn.", "Our list of phases has no other structure of this formula, so none was compared.", "r²SCAN puts grey tin, the reference for Sn, about 0.1 eV per atom too far below white tin, the metal (against the real difference in Mehl et al., arXiv:2010.07168). So a metal's formation energy can be about 0.1 eV too high for each Sn atom, as our fit to measured intermetallics also finds, with a wide scatter. That changes its energy above the hull only where elemental Sn is a competing phase.", "r²SCAN can give a metal moments that are too large, or that the real one lacks, and can choose the wrong order."], "caution": "Some of these results are doubtful; see the notes after them.", "values": {"formation_energy_eV_per_atom": -0.485, "energy_above_hull_meV_per_atom": 6, "cohesive_energy_eV_per_atom": 5.55, "band_gap_eV": 0.0, "states_at_fermi_level_per_eV_per_atom": 0.69, "unenhanced_sommerfeld_coefficient_mJ_per_K2_per_mol_of_atoms": 1.62, "density_g_per_cm3": 17.8, "volume_Å3_per_atom": 15.22, "magnetic_order": "ferromagnetic", "kind_of_order_is_decided_in_this_method": false, "net_moment_μB_per_formula_unit": 18.84, "formation_energy_with_spin_orbit_eV_per_atom": -0.459, "band_gap_with_spin_orbit_eV": 0.0, "states_at_fermi_level_with_spin_orbit_per_eV_per_atom": 0.71, "dimensions_of_bonding": 3, "is_polar": false, "nearest_neighbours_Å": {"Mn–Pt": 2.76, "Pt–Pt": 2.76, "Pt–Sn": 2.78}, "neighbours": {"Mn1 and Mn2": "12 Pt at 2.76 to 2.78 Å [cuboctahedron]", "Pt1": "4 Sn at 2.78 Å and 8 Pt at 2.86 Å [cuboctahedron]", "Pt2, Pt3, Pt4 and Pt6": "8 Pt at 2.76 to 2.78 Å and 4 Mn at 2.76 to 2.78 Å [cuboctahedron]", "Pt5": "8 Pt (2 at 2.76, 4 at 2.78 and 2 at 2.86 Å), 2 Mn at 2.77 Å and 2 Sn at 2.86 Å [cuboctahedron]", "Sn": "12 Pt (4 at 2.78 and 8 at 2.86 Å) [cuboctahedron]"}, "shortest_distances_of_other_pairs_Å": {"Mn–Mn": 3.88, "Sn–Sn": 3.93}, "lowest_mixture_of_other_formulas": [{"formula": "MnPt3", "space_group": "Pm-3m", "share_of_atoms": 0.8, "formation_energy_eV_per_atom": -0.515, "structure_is_from": "the Materials Project"}, {"formula": "Pt3Sn", "space_group": "Pm-3m", "share_of_atoms": 0.2, "formation_energy_eV_per_atom": -0.393, "structure_is_from": "the Materials Project"}], "energy_above_that_mixture_meV_per_atom": 6}, "structure": {"cell": {"a": 3.932, "c": 19.696}, "sites": [["Mn", "2g", 0, 0, 0.2044], ["Mn", "2g", 0, 0, 0.4014], ["Pt", "1c", 0.5, 0.5, 0], ["Pt", "2e", 0, 0.5, 0.5], ["Pt", "2h", 0.5, 0.5, 0.2037], ["Pt", "2h", 0.5, 0.5, 0.4014], ["Pt", "4i", 0, 0.5, 0.1054], ["Pt", "4i", 0, 0.5, 0.3028], ["Sn", "1a", 0, 0, 0]], "relaxed_in": "r²SCAN", "before_relaxation": {"source": "a guess, made by putting other elements into another crystal's structure, and relaxing or resizing it with learned potentials", "space_group": "P4/mmm", "cell": {"a": 3.941, "c": 19.647}, "sites": [["Mn", "2g", 0, 0, 0.2038], ["Mn", "2g", 0, 0, 0.4012], ["Pt", "1c", 0.5, 0.5, 0], ["Pt", "2e", 0, 0.5, 0.5], ["Pt", "2h", 0.5, 0.5, 0.2036], ["Pt", "2h", 0.5, 0.5, 0.4012], ["Pt", "4i", 0, 0.5, 0.1053], ["Pt", "4i", 0, 0.5, 0.3025], ["Sn", "1a", 0, 0, 0]]}}, "notes_on_the_results": {"notes": ["The relaxed crystal is itself among the listed phases, one built by analogy with a form of Mn₄Ni₁₅Sn.", "The magnetic order is undecided, since the lowest states are too close to rank with confidence."]}, "run_times": {"relaxation_and_ground_state": ["The learned potential PET-OMat, first guess at the structure, which DFT may not use (20 atoms): 8 s on 4 vCPUs (AMD EPYC).", "Our DFT code, r²SCAN single point (20 atoms, 32 k-points, spin-polarised): 32 s on 4 vCPUs (Intel Xeon).", "Our DFT code, r²SCAN single point, 34 runs (spin-polarised): from 16 s (20 atoms, 144 k-points, light settings) to 4.8 min (80 atoms, 64 k-points, light settings) on 16 vCPUs (Intel Xeon), summing to 39 min.", "Our DFT code, r²SCAN relaxation (20 atoms, 128 k-points, spin-polarised, 5 steps): 50 s on 16 vCPUs (Intel Xeon).", "Our DFT code, r²SCAN single point with band energies (20 atoms, 784 k-points, bands at 96 k-points, spin-polarised): 85 s on 16 vCPUs (Intel Xeon).", "Our DFT code, r²SCAN single point with density of states (20 atoms, 98 k-points, 784-point k-mesh for the density of states, spin-polarised): 89 s on 16 vCPUs (Intel Xeon).", "Our DFT code, r²SCAN+SOC single point with density of states (20 atoms, 98 k-points, 784-point k-mesh for the density of states): 2.9 min on 16 vCPUs (Intel Xeon).", "Together these used 12 vCPU-hours."]}}